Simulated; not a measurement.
{"formula": "Hg2ZnS3", "space_group": "P3m1", "property": "vacancy", "of": {"defect": "S vacancy", "site": ["S", "1a", 0, 0, 0.2503], "charge": 0}, "method": {"name": "r²SCAN supercell, relaxed in a fixed cell", "program": "dft", "known_error": "In 25 pure metals the vacancy's energy was 0.3 eV from the measured one on average and up to 1.1 eV off, and five vacancies other than O's in compounds with a gap were 0.2 to 1.1 eV too low; no alloy or metallic compound was checked, and of magnetic compounds only two oxides, whose O vacancies were 0.3 and 0.9 eV too high."}, "notes": ["It is in a supercell of 72 atoms that repeats every 10.1 Å.", "In the compound the chemical potential of S is at most its element's, and wherever it is lower, the vacancy costs less by as much.", "Only the neutral defect was calculated, though in a crystal with a gap a charged one may cost less.", "An element's sites are numbered in the order in which the structure lists them.", "The values leave out spin–orbit coupling."], "caution": "The crystal's structure or ground state is in some doubt; see the notes after the results.", "values": {"formation_energy_with_its_atom_put_in_its_element_eV": 0.82, "the_same_with_no_atom_moved_eV": 2.0, "element_as": "orthorhombic S₈ (space group Fddd)", "change_of_net_moment_muB": 0.0}, "structure": {"cell": {"a": 4.041, "c": 10.07}, "sites": [["Hg", "1a", 0, 0, 0], ["Hg", "1b", "1/3", "2/3", 0.3522], ["Zn", "1c", "2/3", "1/3", 0.67], ["S", "1a", 0, 0, 0.2503], ["S", "1b", "1/3", "2/3", 0.6041], ["S", "1c", "2/3", "1/3", 0.9]], "relaxed_in": "r²SCAN", "starting_structure": "a calculated one from the Alexandria database"}, "ground_state": {"method": "r²SCAN", "program": "dft", "energy_above_hull_meV_per_atom": 55, "magnetic_order": "none"}, "notes_on_the_results": {"notes": ["Of the sites that DFT relaxed, the cheapest is S1. In the unrelaxed cell, electrons or holes crowd the bands, for which our own rough estimate has taken 0.53 eV off. Without such corrections, relaxing gains 1.71 eV.", "Relaxing moves the nearest atoms: 4 Hg by between 0.69 Å inwards and 0.73 Å outwards. The distances that shorten by 0.4 Å or more, to under 3.6 Å, are 3 Hg–Hg from 4.04 to 2.87 Å and 3 Hg–Zn from 4.06 to 3.52 Å.", "The crystal's gap in r²SCAN is 0.38 eV, and the vacancy leaves no level deep in it, and no free electrons or holes. Its filled levels lie in the valence band or near it, so any electrons that it frees lie that low, which doesn't rule out a deep donor.", "A learned potential (PET-OMat) gave DFT its first guesses. It also pushed the atoms around this vacancy to look for other minima, and the lowest that it reached in that way led DFT to a higher form. From the undistorted crystal, DFT reached the same energy. Also relaxed: S3, 0.27 eV higher (its largest move is Hg's 0.73 Å and its shortest new contact is Hg–Hg at 2.87 Å); S1 from a pushed guess, 0.47 eV higher (its largest move is Hg's 1.74 Å and its shortest new contact is Hg–Hg at 3.15 Å); S2, 1.13 eV higher (its largest move is Hg's 1.86 Å and its shortest new contact is Hg–Zn at 3.24 Å).", "The remaining notes are on the crystal's structure and ground state.", "In r²SCAN, a gap as narrow as this crystal's is often half the real one, or less."]}, "run_times": {"this_property": ["The learned potential PET-OMat, relaxations of a supercell with a vacancy (71 atoms, 3 defect positions): 44 s on 16 vCPUs (AMD EPYC).", "r²SCAN relaxation in a fixed cell, 8 runs (12 k-points): from 56 s (71 atoms, 4 steps) to 2.8 min (71 atoms, 13 steps) on 16 vCPUs (Intel Xeon), summing to 13 min.", "r²SCAN single point, 18 runs (71 atoms): from 38 s (12 k-points) to 2.0 min (12 k-points, spin-polarised) on 16 vCPUs (Intel Xeon), summing to 23 min.", "r²SCAN single point, 2 runs (6 atoms): 6 s (144 k-points) and 16 s (432 k-points) on 4 vCPUs (Intel Xeon).", "Together these used 9.7 vCPU-hours.", "Its runs, timed or not, include those on the perfect crystal, but not any shared ones behind its element's energy."]}}